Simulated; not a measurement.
{"formula": "KPuO2(NO3)3", "space_group": "C2/c", "property": "magnetic ordering temperature, exchange couplings and magnons", "method": {"name": "r²SCAN+U (U = 1 eV on Pu) fit to collinear orders' energies, with a classical Monte Carlo", "program": "The DFT code and UppASD 6.0.2", "known_error": "Our tests had too few crystals with such spins to give its error."}, "notes": ["These values belong to the calculated collinear order, which may well not be the real one, and another order would have others.", "The couplings are from the energies of collinear orders, with the relaxed crystal held. 16 runs were made, in cells of up to 64 atoms. The k-meshes have 12 to 24 points.", "The remaining notes are on the crystal's structure and ground state.", "r²SCAN+U can choose the wrong magnetic order, or give one to a crystal that really has none."], "caution": "The crystal's structure or ground state is in some doubt; see the notes after the results.", "structure": {"cell": {"a": 13.574, "b": 9.328, "c": 7.929, "beta": 116.43}, "sites": [["K", "4c", 0.25, 0.25, 0], ["Pu", "4e", 0, 0.2419, 0.25], ["N", "4e", 0, 0.5512, 0.25], ["N", "8f", 0.1613, 0.0833, 0.5687], ["O", "4e", 0, 0.6813, 0.25], ["O", "8f", 0.0716, 0.4785, 0.3847], ["O", "8f", 0.0947, 0.0213, 0.4175], ["O", "8f", 0.0963, 0.2424, 0.1623], ["O", "8f", 0.1495, 0.2183, 0.5747], ["O", "8f", 0.2314, 0.0177, 0.6992]], "relaxed_in": "r²SCAN+U (U = 1 eV on Pu)", "starting_structure": "a guess, made by putting other elements into another crystal's structure, and relaxing or resizing it with learned potentials"}, "values": {"curie_temperature_K": null}, "ground_state": {"method": "r²SCAN+U", "program": "dft", "energy_above_hull_meV_per_atom": 0, "magnetic_order": "ferromagnetic", "kind_of_order_is_decided_in_this_method": false}, "notes_on_the_results": {"notes": ["Because of the f moments of Pu, none of the figures below is given as a value.", "They are fitted to E = −Σ J e·e over pairs of unit vectors, so a positive J favours parallel spins. There are 7 couplings, out to 9.3 Å, which take in those of longer bonds. Of the couplings, 1 is too small to tell from none, and taken as none. The fit misses the energies by 0.00 meV per spin, where those energies span 0.01 meV per spin. The spins are Pu 2.0 μB, by the orders' net moments. Spin–orbit coupling is left out, and the functional describes the f moments of Pu badly, so what follows may be far from the truth.", "No coupling reaches 0.01 meV, so its spins are as good as free, and there are no values.", "The remaining notes are on the crystal's structure and ground state.", "The ground state's moments on plutonium are the spins alone, without the orbital moments that spin–orbit coupling brings. The real moments on plutonium, and their order, may be quite different, or they may vanish.", "The magnetic order is undecided, since the lowest states are too close to rank with confidence."]}, "run_times": {"this_property": ["r²SCAN+U single point, 16 runs (spin-polarised): from 28 s (32 atoms, 24 k-points) to 2.5 min (64 atoms, 18 k-points) on 16 vCPUs (Intel Xeon), summing to 25 min."]}}